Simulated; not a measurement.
{"formula": "Mn", "space_group": "Im-3m", "property": "magnetic ordering temperature, exchange couplings and magnons", "method": {"name": "r²SCAN linear response, with a classical Monte Carlo", "program": "The DFT code and UppASD 6.0.2"}, "notes": ["The spins are turned slightly, with all the electrons free to relax, and the energy is mapped on E = −Σ J e·e over pairs of unit vectors, so a positive J favours parallel spins.", "The model leaves out anisotropy, which can hold a collinear order against a small gain.", "The Curie–Weiss temperature is much rougher than an ordering temperature, and can have the wrong sign where couplings compete.", "A coupling's neighbours are the number of such pairs that an atom of its first site has, on average.", "The remaining notes are on the crystal's structure and ground state.", "r²SCAN can give a metal moments that are too large, or that the real one lacks, and can choose the wrong order.", "r²SCAN's large moments on Mn made several metals' volumes over 5% too large in our tests."], "caution": "Some of these results are doubtful; see the notes after them.", "structure": {"cell": {"a": 3.102}, "sites": [["Mn", "2a", 0, 0, 0]], "relaxed_in": "r²SCAN", "starting_structure": "a calculated one from the Alexandria database"}, "values": {"neel_temperature_K": null, "mean_field_temperature_K": null, "curie_weiss_temperature_K": -1760, "model_keeps_the_order": false, "magnon_bandwidth_meV": null, "mean_spins_with_what_they_induce_μB": {"Mn": 3.84}, "chief_couplings": [{"pair": "Mn–Mn", "distance_Å": 2.69, "neighbours": 8, "spins": "opposed", "J_meV": 11.6}, {"pair": "Mn–Mn", "distance_Å": 3.1, "neighbours": 6, "spins": "parallel", "J_meV": -38.0}, {"pair": "Mn–Mn", "distance_Å": 4.39, "neighbours": 12, "spins": "parallel", "J_meV": -4.2}, {"pair": "Mn–Mn", "distance_Å": 5.14, "neighbours": 24, "spins": "opposed", "J_meV": -9.2}, {"pair": "Mn–Mn", "distance_Å": 6.2, "neighbours": 6, "spins": "parallel", "J_meV": 7.4}, {"pair": "Mn–Mn", "distance_Å": 8.06, "neighbours": 24, "spins": "opposed", "J_meV": -2.8}, {"pair": "Mn–Mn", "distance_Å": 8.06, "neighbours": 8, "spins": "opposed", "J_meV": 0.5}, {"pair": "Mn–Mn", "distance_Å": 12.41, "neighbours": 6, "spins": "parallel", "J_meV": -6.8}]}, "ground_state": {"method": "r²SCAN", "program": "dft", "energy_above_hull_meV_per_atom": 0, "magnetic_order": "antiferromagnetic"}, "notes_on_the_results": {"notes": ["In this calculation it is a metal.", "All of one atom's couplings add up to: Mn −62.8 meV. In such a sum each counts as positive where it favours this order. The model fades them out between 12 and 24 Å, and each sum is of the faded ones, though the chief couplings are given whole. Couplings that aren't listed change these sums markedly. In the model, parallel spins lie 196 meV per spin above this order, with the structure held.", "Cooled in UppASD, the model ends in a spiral or canted state, 130 meV per spin below this order. In that state the Mn–Mn pairs at 3.10 Å that are parallel in this order have a mean cosine of −0.71, and the Mn–Mn pairs at 5.14 Å that are opposed in this order have a mean cosine of −0.13.", "In a classical Monte Carlo (UppASD) the cooled state orders at 419 K, against 741 K in mean field. Since that state isn't the collinear order that was calculated, neither of its temperatures is given as a value. Couplings from small turns may not hold so far from the calculated order, so they suggest only that turning some spins would lower it.", "The response is on a k-mesh of 6,912 points, with a smearing of 0.1 eV.", "A metal's distant couplings converge slowly. In our test on 142 metals of up to 16 atoms, by the force theorem, a k-mesh 1.5 times as fine, with the couplings faded out by 36 Å, changed the mean-field temperature by a median 1%. It changed those stiffnesses and magnon speeds that we would give as values by a median 3%, and one in ten by over 14%, and it reversed the order's stability against small turns in 9 of the metals.", "The remaining notes are on the crystal's structure and ground state.", "The crystal's relaxation began in space group I4/mmm with 1 atom in the primitive cell, and ended within 0.03 Å of the higher symmetry of space group Im-3m."]}, "run_times": {"this_property": ["r²SCAN single point (2 atoms, 500 k-points, spin-polarised, light settings): 3 s on 4 vCPUs (Intel Xeon).", "r²SCAN single point with exchange couplings (2 atoms, 6,912 k-points, spin-polarised): 16 min on 4 vCPUs (Intel Xeon).", "UppASD, classical Heisenberg Monte Carlo temperature scan with the model's ground state (2 spins and 3,838 couplings per cell, supercells of some thousands of spins): 32 min on 4 vCPUs (Intel Xeon).", "Together these used 3.3 vCPU-hours."]}}